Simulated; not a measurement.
{"formula": "Ca3Y3ScS8", "space_group": "R-3m", "property": "optical response and colour of a metal", "method": {"name": "r²SCAN", "program": "dft", "known_error": "In our tests on 21 metals, its reflectance near 633 nm missed the measured one by 4 percentage points in the median, but by 19 to 28 in copper, TiN and AuAl₂, and in an earlier test by 38 in VN."}, "notes": ["The spectrum is that of independent particles, without local fields or spin–orbit coupling. The free electrons' damping isn't calculated, but taken as 0.1 eV. The transitions between bands are smeared by 0.1 eV, and their lifetimes, which would smooth peaks and dips, are left out.", "A reflectance is a flat surface's at normal incidence, and the colour is that of its mirror reflection in daylight. They and ε are means over polarisations. The film is free-standing and has that mean ε, and the sunlight is AM1.5G. The sphere is far smaller than the wavelength, and a value for a range is a mean over photon energy. The dip is the lowest clear local minimum from 390 to 750 nm, and its place is only rough.", "The lowest plasmon is taken as the first energy at which ε₁ rises through zero with an ε₂ under 2, or under 5 if that zero is sharp. The strongest peak of energy loss can lie far higher."], "values": {"unscreened_plasma_energy_of_free_electrons_eV": 3.3, "least_unscreened_plasma_energy_over_polarisations_eV": 3.06, "polarisation_of_plasmon_and_onset": "across c", "lowest_plasmon_eV": 1.56, "interband_onset_eV": null, "width_of_clear_window_above_plasmon_eV": 1.99, "reflectance_percent": {"450 nm": 13, "550 nm": 10, "633 nm": 6, "650 nm": 6}, "permittivity_at_633_nm": {"ε1": 2.6, "ε2": 0.63}, "dip_in_reflectance": {"wavelength_nm": 740, "reflectance_percent": 2}, "interband_ε2": {"0.5 eV": 6.1, "0.75 eV": 2.1, "1 eV": 0.86, "1.25 eV": 0.59, "1.5 eV": 0.3, "2 eV": 0.49, "3 eV": 0.41, "5 eV": 4.1}, "colour_CIELAB": {"L*": 37, "a*": -4, "b*": -11, "C*": 12}, "sunlight_absorbed_by_an_opaque_piece_percent": 66, "daylight_through_a_10_nm_film_percent": 92, "width_of_hyperbolic_range_eV": 0.04, "absorption_of_a_small_sphere_in_water_um2_per_um3": {"400 to 700 nm": 2.7, "700 to 1350 nm": 26}, "mean_interband_ε2_from_800_to_2500_nm": 1.8}, "structure": {"cell": {"a": 7.805, "c": 19.551}, "sites": [["Ca", "9d", 0.5, 0, 0.5], ["Y", "9e", 0.5, 0, 0], ["Sc", "3a", 0, 0, 0], ["S", "6c", 0, 0, 0.2516], ["S", "18h", 0.1601, 0.8399, 0.0774]], "relaxed_in": "r²SCAN", "starting_structure": "a calculated one from the Alexandria database"}, "ground_state": {"method": "r²SCAN", "program": "dft", "energy_above_hull_meV_per_atom": 16, "magnetic_order": "none"}, "notes_on_the_results": {"notes": ["The free electrons' plasma energy is 3.30 eV (3.4 across c and 3.1 along c). The plasmon is given for light polarised across c, where the crystal conducts best. With the transitions between bands, the lowest plasmon lies at 1.56 eV, where that polarisation's ε₁ rises through zero and ε₂, with the free electrons' part, is 0.43. By axis, the lowest plasmons are: 1.56 eV across c and 1.33 eV along c.", "Up to 8 eV, the mean ε₂ of the transitions between bands has local peaks of 0.58 at 2.6 eV, 5.0 at 3.9 eV, 7.5 at 5.8 eV and 7.2 at 7.1 eV. For light polarised across c, the ε₂ of the transitions between bands is already over 1 at 0.3 eV, the lowest energy that is looked at, so no onset is given. But it falls under 1 higher up. Counting only energies below 5 eV, it stays there longest from 0.95 eV, and that stretch ends at 3.54 eV. It stays under 1 from the plasmon up to 3.54 eV, which is a clear window of 1.99 eV.", "At 633 nm, depending on the polarisation, it reflects 5% across c and 9% along c, a contrast of 4 points.", "Between 0.5 and 5 eV, a small sphere of it in water absorbs with its most prominent peak at 1.25 eV, where its cross-section for each volume is 83 μm² per μm³ and ε is −3.4 + 1.1i for the polarisation that absorbs most. The sphere's plasmon needs ε₁ near −3.5 and a small ε₂.", "From 7.65 eV to 7.95 eV, ε₁ is negative for one polarisation and positive for another, and that is the widest of several such stretches. But to count as hyperbolic it has to be larger in size than ε₂ in both, and no such range is 0.05 eV wide. Within that stretch it comes nearest at 7.84 eV, where ε is −0.46 + 6.0i across c and 0.51 + 6.4i along c.", "The remaining notes are on the crystal's structure and ground state.", "The ground state's Fermi level lies about 0.9 eV above a gap of about 2.0 eV, with 2 electrons between them for every 15 atoms."]}, "run_times": {"this_property": ["r²SCAN single point with independent-particle optics (15 atoms, 6×6×6 k-mesh, 195 bands, k·p interpolation between the k-points): 2.3 min on 4 vCPUs (AMD EPYC)."]}}